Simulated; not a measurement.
{"material": "α-In₂Se₃-type Al₂Te₃ (fourfold side down) on α-In₂Se₃-type Al₂Te₃ (fourfold side up), antiparallel", "series": ["One layer on α-In₂Se₃-type Al₂Te₃ (fourfold side up), antiparallel, on a common lattice: the upper layer changes", "α-In₂Se₃-type Al₂Te₃ (fourfold side down) on one layer, antiparallel, on a common lattice: the lower layer changes", "Bilayers of one compound, of α-In₂Se₃'s type, in which one layer is the mirror image of the other: the compound changes"], "method": "Plane-wave PAW DFT in VASP, with static nuclei and a dipole correction, for a free-standing stack. It's relaxed in r²SCAN+rVV10 at 380 eV and 12×12 k-points, and again in each of rev-vdW-DF2, optB86b-vdW and LDA, on that method's own lattice. The lattice is the lone layer's. HSE06-D3(BJ) gives single points on the r²SCAN+rVV10 structures, at 350 eV and 6×6 k-points. Levels are generalised Kohn–Sham ones, on the mesh and the lines of symmetry, or for HSE06 on its mesh and at the main method's edges and valleys. Spin–orbit coupling is left out unless it's named, and starts with spin were tried in r²SCAN+rVV10. Each layer's type of structure is assumed, and it may never have been made in that form. The whole upper layer is shifted along the cell's long diagonal, and at each shift only its mean place in the plane is held. Each stacking keeps its symmetry, which in the hollows is threefold. Barriers and stresses are read from a Fourier series through those energies and slopes. Real bilayers switch by moving their walls, so the barrier gives no coercive field. The FFT grids are set by hand, so that compared runs share them, and VASP warns wherever one is under its accurate size.", "definitions": "In the eclipsed stacking the facing anions lie over each other, and the hollow ones are a third and two thirds of the cell's long diagonal from it. A stacking's letters are its planes' sites from the bottom, with capitals for the anions and a space between layers. Two layers are parallel if the sites run the same way from the first plane of each to its second. The binding energy is against the layers alone on the same lattice, per area of one interface, and a spacing is between the facing planes of atoms. The potential's step is the electrostatic potential in the vacuum above less that below, and so is positive where the dipole points up. An electron's vacuum level is that much higher below than above. The polarisation is the dipole per area, which is ε₀ times the step. The moved electrons are those that cross the middle of a gap as the layers are put together.", "known_errors": ["Against measurements, r²SCAN+rVV10's mean absolute error, as a share of their mean, is 16% for the steps of BN's and four dichalcogenides' parallel stacks of 2 to 6 layers (chiefly Wang et al., arXiv:2108.07659, and Cao et al., arXiv:2407.20303; 14 values, mostly too low; 18% in changes between like cases, with 13 of 16 the right way; mark met); 2.8% for a BN bilayer's steps up to 1.7 GPa (arXiv:2609.30491; 5 values, mostly too high; 13% in changes between like cases, with 10 of 10 the right way; mark met); 6% for the splittings at K between the layers of WSe₂ (2 values; 36% in changes between like cases, with 1 of 1 the right way; mark met); 7% for bilayers' shear modes (10 values, mostly too low; 29% in changes between like cases, with 4 of 4 the right way; mark met); 6% for their breathing modes (7 values, mostly too low; 48% in changes between like cases, with 5 of 5 the right way; mark met); 51% for a shear wall's width in WS₂ (Weston et al., arXiv:1911.12664, who don't define it; 1 value, too high; mark missed); 0.3% for hexagonal layers' lattice constants, against their bulk crystals' (11 values, mostly too high; 2.2% in changes between like cases, with 53 of 53 the right way; mark met); 1.6% for the distances between layers' middles, against their bulk crystals' (13 values, mostly too high; 3.4% in changes between like cases, with 67 of 67 the right way; mark met). The marks are our own, and were set beforehand.", "Barriers and binding energies weren't checked against measurements. In an early sample of these bilayers, the bridge's energy differs from the RPA's by 6% (40 cases, and 30% at worst) in r²SCAN+rVV10, and by 77% (40 cases, mostly above, and 124% at worst) in HSE06-D3(BJ). Neither the RPA nor HSE06-D3(BJ) has its own spacings, on which that energy depends steeply.", "The LDA has no long-range dispersion. Its binding energies in an early sample of bilayers differ from r²SCAN+rVV10's by 34% (144 cases, mostly below, and 50% at worst).", "In an early sample, Quantum ESPRESSO differs from VASP by 7% (47 cases, mostly below, and at worst −9.9 against +1.9 mV) in the step, and 11% (56 cases, mostly below, and 18% at worst) in the bridge's energy. Each such percentage is the sum of the differences' sizes over the sum of the values'. A later case can differ by more than the sample's worst.", "A Janus layer's own step differs between the codes through Quantum ESPRESSO's potentials, which were made for PBE. In one MoSSe layer its step is 11% under VASP's with PseudoDojo's and 5% over with SG15's, while harder potentials move VASP's by under 2%.", "Band edges and gaps weren't checked against measurements. These methods' gaps, HSE06's included, are usually under a free layer's quasiparticle gap.", "Sliding needn't be the easiest way out of a hollow, since a layer of this type can also change into its β form. "], "layers_from_the_bottom": [{"layer": "α-In₂Se₃-type Al₂Te₃ (fourfold side up)", "structure": "of α-In₂Se₃'s type", "r²SCAN+rVV10": {"own_lattice_constant_A": 4.085, "strain_percent": 0.0, "size_of_its_own_step_V": 1.431}}, {"layer": "α-In₂Se₃-type Al₂Te₃ (fourfold side down)", "structure": "of α-In₂Se₃'s type", "r²SCAN+rVV10": {"own_lattice_constant_A": 4.085, "strain_percent": 0.0, "size_of_its_own_step_V": 1.431}}], "symmetry": "The two hollow stackings are each other's mirror images, with the same energy and opposite dipoles. So only the first is listed, and the bridge and the eclipsed stacking have no vertical dipole.", "lattice_constant_A": {"r²SCAN+rVV10": 4.085, "rev-vdW-DF2": 4.094, "optB86b-vdW": 4.09, "LDA": 4.035}, "binding_energy_in_the_lower_hollow_meV_per_A2": {"r²SCAN+rVV10": 14.62, "LDA": 9.29}, "stackings": {"first hollow": {"sites": "AcBbA BcCaB", "spacing_A": {"r²SCAN+rVV10": 3.604, "rev-vdW-DF2": 3.486, "optB86b-vdW": 3.48, "LDA": 3.367}, "potential's_step_mV": {"r²SCAN+rVV10": -12.0, "rev-vdW-DF2": -18.3, "optB86b-vdW": -18.2, "LDA": -16.9, "HSE06-D3(BJ)": -13.6}, "upward_force_left_on_the_upper_layer_eV_per_A_per_cell": {"HSE06-D3(BJ)": -0.115}, "electrons_moved_up_1e12_per_cm2": {"r²SCAN+rVV10": [0.53]}, "rise_of_the_mean_potential_at_the_atoms_between_the_layers_mV": {"r²SCAN+rVV10": -15.4, "rev-vdW-DF2": -22.5, "rev-vdW-DF2 with spin–orbit coupling": -22.7, "optB86b-vdW": -22.1, "LDA": -23.5, "HSE06": -15.8}, "shear_mode_of_rigid_layers_per_cm": {"r²SCAN+rVV10": 11.0, "optB86b-vdW": 11.8, "LDA": 12.3}, "breathing_mode_of_rigid_layers_per_cm": {"r²SCAN+rVV10": 20.1, "rev-vdW-DF2": 20.8, "optB86b-vdW": 21.0, "LDA": 21.2}, "gap_eV": {"r²SCAN+rVV10": 1.051, "rev-vdW-DF2": 0.752, "rev-vdW-DF2 with spin–orbit coupling": 0.702, "optB86b-vdW": 0.767, "LDA": 0.653, "HSE06": 1.341}, "valence_and_conduction_edges_against_the_vacuum_above_eV": {"r²SCAN+rVV10": [-5.855, -4.805], "rev-vdW-DF2": [-5.702, -4.951], "rev-vdW-DF2 with spin–orbit coupling": [-5.64, -4.938], "optB86b-vdW": [-5.666, -4.899], "LDA": [-5.694, -5.041], "HSE06": [-6.034, -4.693]}, "their_places": {"r²SCAN+rVV10": ["0.26 of the way from Γ to M, with 1% and 99% on the layers from the bottom", "0.91 of the way from Γ to M, with 57% and 43% on the layers from the bottom"], "rev-vdW-DF2 with spin–orbit coupling": ["Γ, with 0% and 100% on the layers from the bottom", "0.91 of the way from Γ to M, with 76% and 24% on the layers from the bottom"], "HSE06": ["0.26 of the way from Γ to M, with 1% and 99% on the layers from the bottom", "0.91 of the way from Γ to M, with 57% and 43% on the layers from the bottom"]}}, "bridge": {"sites": "midway between the hollows", "energy_over_the_first_hollow_meV_per_cell": {"r²SCAN+rVV10": 17.06, "LDA": 19.7, "HSE06-D3(BJ)": 31.39}, "spacing_A": {"r²SCAN+rVV10": 3.751, "LDA": 3.527}, "upward_force_left_on_the_upper_layer_eV_per_A_per_cell": {"HSE06-D3(BJ)": -0.111}}, "eclipsed": {"sites": "AcBbA AbBcA", "energy_over_the_first_hollow_meV_per_cell": {"r²SCAN+rVV10": 79.98, "LDA": 75.32, "HSE06-D3(BJ)": 142.78}, "spacing_A": {"r²SCAN+rVV10": 4.382, "rev-vdW-DF2": 4.23, "optB86b-vdW": 4.224, "LDA": 4.202}, "upward_force_left_on_the_upper_layer_eV_per_A_per_cell": {"HSE06-D3(BJ)": -0.09}}}, "sliding_between_the_hollows": {"change_in_the_step_from_the_first_to_the_second_mV": {"r²SCAN+rVV10": 24.0, "rev-vdW-DF2": 36.6, "optB86b-vdW": 36.3, "LDA": 33.8, "HSE06-D3(BJ)": 27.1}, "half_the_change_in_polarisation_pC_per_m": {"r²SCAN+rVV10": 0.106, "rev-vdW-DF2": 0.162, "optB86b-vdW": 0.161, "LDA": 0.15, "HSE06-D3(BJ)": 0.12}, "methods_agree_on_that_change's_sign": "yes", "barrier_from_the_lower_hollow_meV_per_cell": {"r²SCAN+rVV10": 17.07, "LDA": 19.7}, "barrier_from_the_lower_hollow_meV_per_A2": {"r²SCAN+rVV10": 1.181, "LDA": 1.397}, "largest_shear_stress_out_of_the_lower_hollow_MPa": {"r²SCAN+rVV10": 254.0, "LDA": 301.0}}, "lone_wall_between_opposite_domains": {"model": "These are worked out from each method's sliding curve and the layer's stiffness, by the continuum Frenkel–Kontorova model of two flat sheets that share the strain, and not from a cell with a wall in it. A shear wall runs along the slip, and a tensile one across it. The width is the slip over its steepest gradient.", "layer's_C11_and_C12_N_per_m": {"r²SCAN+rVV10": [85.0, 28.7], "rev-vdW-DF2": [76.6, 26.4], "optB86b-vdW": [77.4, 26.6], "LDA": [80.4, 27.4]}, "shear_wall's_energy_eV_per_nm": {"r²SCAN+rVV10": 0.708, "optB86b-vdW": 0.703, "LDA": 0.731}, "shear_wall's_width_nm": {"r²SCAN+rVV10": 4.55, "optB86b-vdW": 4.05, "LDA": 4.01}, "tensile_wall's_energy_eV_per_nm": {"r²SCAN+rVV10": 1.229, "optB86b-vdW": 1.227, "LDA": 1.274}, "tensile_wall's_width_nm": {"r²SCAN+rVV10": 7.9, "optB86b-vdW": 7.07, "LDA": 6.98}}, "r²SCAN+rVV10_along_the_long_diagonal": {"shift_from_the_eclipsed_stacking_A": [0.0, 1.179, 2.358, 2.948, 3.537], "energy_meV_per_cell": [79.98, 46.38, 0.0, 9.29, 17.06], "spacing_A": [4.382, 3.935, 3.604, 3.655, 3.751], "potential's_step_mV": [0.0, -3.5, -12.0, -8.1, 0.0]}, "r²SCAN+rVV10_structure_in_the_first_hollow": {"cell_A": [[3.5375, -2.0424, 0.0], [3.5375, 2.0424, 0.0], [0.0, 0.0, 31.0]], "fractional_positions": {"Te": "0.0000 0.0000 0.2209; 0.3333 0.3333 0.3197; 0.0000 0.0000 0.4419; 0.3333 0.3333 0.5581; 0.6667 0.6667 0.6803; 0.3333 0.3333 0.7791", "Al": "0.6667 0.6667 0.2650; 0.3333 0.3333 0.4017; 0.6667 0.6667 0.5983; 0.0000 0.0000 0.7350"}}, "run_times": ["r²SCAN+rVV10 relaxation in VASP, 3 runs (5 atoms): 109 to 354 s each on 8 vCPUs (AMD EPYC, Intel Xeon).", "r²SCAN+rVV10 relaxation in VASP, 4 runs (5 to 10 atoms): 287 to 605 s each on 16 vCPUs (AMD EPYC).", "r²SCAN+rVV10 relaxation in VASP, 4 runs (10 atoms): 569 to 834 s each on 32 vCPUs (AMD EPYC).", "r²SCAN+rVV10 single point and bands in VASP (10 atoms): 203 s on 32 vCPUs (AMD EPYC).", "r²SCAN+rVV10 single points in VASP (10 atoms): 631 s on 16 vCPUs (Intel Xeon).", "rev-vdW-DF2 relaxation in VASP, 6 runs (5 to 10 atoms): 62 to 617 s each on 8 vCPUs (AMD EPYC, Intel Xeon).", "rev-vdW-DF2 relaxation in VASP, 3 runs (10 atoms): 419 to 601 s each on 16 vCPUs (AMD EPYC, Intel Xeon).", "rev-vdW-DF2 single point and bands in VASP (10 atoms): 130 s on 16 vCPUs (Intel Xeon).", "rev-vdW-DF2 single point and bands with spin–orbit coupling in VASP (10 atoms): 655 s on 32 vCPUs (AMD EPYC).", "rev-vdW-DF2 single points in VASP (10 atoms): 596 s on 8 vCPUs (AMD EPYC).", "optB86b-vdW relaxation in VASP, 6 runs (5 to 10 atoms): 93 to 528 s each on 8 vCPUs (AMD EPYC, Intel Xeon).", "optB86b-vdW relaxation in VASP, 3 runs (10 atoms): 188 to 519 s each on 16 vCPUs (AMD EPYC, Intel Xeon).", "optB86b-vdW single point and bands in VASP (10 atoms): 182 s on 16 vCPUs (AMD EPYC).", "optB86b-vdW single points in VASP (10 atoms): 427 s on 8 vCPUs (Intel Xeon).", "LDA relaxation in VASP, 6 runs (5 to 10 atoms): 36 to 285 s each on 8 vCPUs (AMD EPYC, Intel Xeon).", "LDA relaxation in VASP, 3 runs (10 atoms): 203 to 390 s each on 16 vCPUs (AMD EPYC).", "LDA single point and bands in VASP (10 atoms): 128 s on 16 vCPUs (AMD EPYC).", "LDA single points in VASP (10 atoms): 319 s on 8 vCPUs (AMD EPYC).", "HSE06-D3(BJ) single point in VASP, 3 runs (10 atoms): 375 to 489 s each on 32 vCPUs (AMD EPYC, Intel Xeon).", "r²SCAN+rVV10 single points with spin in VASP (10 atoms): 689 s on 16 vCPUs (AMD EPYC).", "r²SCAN+rVV10 single points of the layers, together and alone, in VASP (10 atoms): 259 s on 16 vCPUs (Intel Xeon)."]}